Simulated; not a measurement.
{"material": "amorphous SiO₂/largely crystalline HfO₂ with an oxide layer of 50% Lu and 50% Sc", "family": "dipole layers between amorphous silica and largely crystalline hafnia", "design": {"dopant": "Sc", "codopant": "Lu", "share": 50}, "added_cations_1e14_per_cm2": {"Lu": 3.63, "Sc": 3.63}, "method": "Learned potentials made this structure. NEP89 quenched the two films, and PET-MAD relaxed them, and then, with every mass set to 25 u, melted the middle of the stack at 5000 K, held it at 3200 K for 4.5 ps, cooled it to 1400 K in 9 ps and then to 100 K, and relaxed it. r²SCAN at 500 eV (PAW, Γ point, dipole correction) then relaxed it for up to 12 steps, towards 0.12 eV/Å. Atoms tagged 0 stayed where the potentials put them, and those tagged 2 moved as one body. The undoped stacks' and crystalline oxides' values were calculated beforehand in the DFT code, with the same PAW files. A threshold shift is the vacuum step of a blank, which is the same stack with a layer of HfO₂, less this stack's.", "check_against_measurements": "This method missed its check: for six elements, differences between mean shifts were 0.32 V off, where 0.25 was allowed and predicting no change gives 0.44. That supports a large change's direction, and not its size. The other quantities are unchecked. No measured shift was compared for Lu. Measured with Sc alone, in other stacks: −0.05 V for a whole film of its oxide, with fixed charge taken out (Adachi et al., ECS Transactions 11(4), 157, 2007).", "limits": "There is no silicon channel, gate metal or fixed charge, and the layer was put at the interface by hand. The potentials have no explicit long-range electrostatics. PET-MAD's energies favour large dipoles more than r²SCAN's do, so it probably exaggerates differences between layers. The slab's free faces can set its gap. The melt's height is fixed by an assumed volume for each oxide, which the added thickness mostly repeats.", "note": "This is one small glass. Its step scatters from glass to glass by 0.6 to 1.2 V, depending on the layer, so only the mean of many is a prediction. A state's shares are as the DFT code divides it among the atoms, and another division would give other shares.", "zero_of_the_shifts": "The blank only adds HfO₂ to HfO₂, which should shift nothing, yet its vacuum step lies 0.26 ± 0.05 V from that of the stack with no layer, for an unknown cause. So the zero of these shifts is unsure by about that much, and those from the blank were mostly more negative than the measured ones. This layer's mean shift is negative from the blank and positive from the stack with no layer, so the calculation doesn't show which way it moves a threshold.", "threshold_shift_of_all_cells_V": {"mean": -0.151, "standard_error": 0.079, "cells": 128, "mean_from_the_stack_with_no_layer": 0.113}, "r2SCAN": {"vacuum_step_hafnia_less_silica_eV": -0.544, "slab_gap_eV": 4.238, "highest_filled_state_shares": {"O": 0.95, "Si": 0.0, "Hf": 0.05, "Sc": 0.0, "Lu": 0.0}, "lowest_empty_state_shares": {"O": 0.38, "Si": 0.02, "Hf": 0.15, "Sc": 0.42, "Lu": 0.03}, "threshold_shift_V": -1.073, "largest_force_left_eV_per_angstrom": 0.066, "dopants": {"Lu": {"effective_coordination_number": 5.21, "oxygen_bond_angstrom": 2.208, "share_of_its_oxygens_on_Si": 0.33, "share_of_its_oxygens_on_Hf": 0.76}, "Sc": {"effective_coordination_number": 4.49, "oxygen_bond_angstrom": 2.062, "share_of_its_oxygens_on_Si": 0.72, "share_of_its_oxygens_on_Hf": 0.39}}, "Si_O_Si_bridges": 40, "oxygens_on_one_Si": 16, "O_O_bonds": 0}, "structure_from_the_learned_potentials": {"cell_angstrom": [10.5, 10.5, 29.0], "elements": "O O O O Si O Si O O O O O Si O O Si Si Si O Si Si O O O Si O Si O O Si O O O Si O O O O O Si Si O O Si O O O O O Si Si O O O O O O Si Si O Si O O O Si Si O O Si O O Si O O Hf Hf O O O O O O O O O Hf Hf O Hf O Hf Hf Hf Hf O O Hf O Hf O O O O O O O O Hf Hf O Hf Hf Hf O O O Hf O O O O O O Hf O Hf O O O O O O Hf Hf O O O Hf O O O O Hf Hf Sc O O O Lu Sc Sc O O O O Lu Lu O O O O Lu Sc O", "tags": "10110000110111101011100100001110110111110001000101110100000011100101001011211212112221121211122221221211121222221122222121121111121221211112221211111111111111111111", "positions_angstrom": [[1.819, 9.288, 12.596], [8.443, 6.073, 7.906], [9.692, 5.578, 16.197], [0.854, 1.865, 12.753], [9.724, 2.888, 8.387], [2.887, 0.908, 8.092], [4.263, 3.494, 7.059], [10.034, 6.24, 5.896], [0.807, 9.038, 10.231], [1.41, 6.859, 11.803], [4.219, 4.968, 6.393], [9.522, 6.501, 10.479], [3.457, 1.806, 9.354], [5.49, 6.674, 10.128], [7.48, 3.049, 17.183], [7.697, 0.242, 5.917], [2.11, 2.586, 12.059], [8.454, 5.959, 6.273], [5.622, 10.262, 12.334], [2.359, 5.562, 11.99], [6.547, 5.806, 10.993], [3.634, 6.554, 8.254], [2.22, 6.694, 6.09], [9.358, 3.149, 15.082], [1.938, 1.7, 7.005], [7.77, 4.581, 5.682], [6.352, 8.117, 6.176], [4.83, 7.526, 6.032], [7.517, 4.952, 10.017], [5.908, 0.342, 10.848], [6.803, 1.708, 11.115], [3.028, 2.708, 6.303], [8.913, 8.84, 9.082], [8.91, 5.502, 9.346], [8.655, 2.882, 7.2], [9.1, 2.01, 9.605], [3.252, 8.094, 10.458], [7.393, 6.857, 11.915], [2.376, 2.142, 10.519], [8.504, 1.809, 11.11], [7.491, 9.409, 8.56], [9.236, 10.458, 5.473], [0.541, 7.594, 7.991], [1.852, 8.352, 11.282], [6.641, 9.567, 5.444], [3.904, 3.24, 8.652], [10.012, 4.357, 9.022], [6.655, 9.819, 9.882], [6.643, 8.289, 7.759], [3.907, 6.726, 9.829], [10.291, 4.108, 16.056], [4.666, 8.07, 13.67], [7.672, 0.173, 7.551], [9.478, 8.218, 12.756], [0.144, 10.117, 7.758], [0.609, 8.67, 5.589], [5.844, 3.1, 6.888], [0.024, 8.908, 8.839], [0.727, 7.261, 6.39], [7.322, 1.73, 5.365], [9.058, 6.852, 12.03], [3.264, 5.476, 10.652], [5.838, 4.904, 12.133], [1.306, 0.767, 5.833], [0.179, 10.134, 6.128], [5.277, 9.606, 13.82], [0.671, 2.4, 7.806], [9.46, 5.675, 13.113], [3.73, 6.478, 6.657], [7.495, 7.1, 5.63], [4.6, 0.943, 10.107], [7.357, 3.101, 6.271], [6.628, 2.086, 14.597], [5.496, 0.999, 16.851], [7.423, 7.119, 23.207], [3.568, 0.495, 16.441], [2.498, 3.962, 19.024], [8.57, 1.869, 23.635], [5.198, 4.246, 14.607], [8.897, 3.621, 21.822], [7.557, 5.405, 19.314], [4.958, 8.636, 19.976], [3.32, 5.366, 23.633], [0.923, 3.616, 21.629], [0.884, 8.869, 23.588], [1.167, 10.418, 19.489], [8.272, 10.384, 19.268], [8.572, 8.867, 23.635], [5.636, 2.863, 16.259], [6.171, 3.621, 21.623], [3.056, 4.154, 14.867], [10.398, 9.502, 16.263], [3.808, 5.234, 18.309], [7.423, 3.619, 23.209], [3.326, 8.873, 23.632], [6.13, 8.871, 23.576], [4.762, 8.871, 22.102], [0.569, 7.972, 15.115], [10.014, 8.87, 22.113], [3.325, 1.87, 23.631], [3.552, 2.504, 15.916], [3.642, 3.619, 21.814], [9.869, 9.181, 20.002], [3.21, 5.695, 13.37], [4.057, 8.962, 16.62], [3.646, 7.12, 21.822], [1.737, 10.304, 15.704], [4.762, 1.871, 22.102], [7.426, 0.118, 23.208], [0.881, 1.871, 23.59], [10.014, 1.87, 22.114], [2.176, 3.618, 23.212], [3.579, 8.606, 18.609], [2.895, 0.223, 18.399], [8.895, 7.122, 21.817], [6.126, 5.37, 23.579], [2.176, 7.119, 23.213], [6.172, 7.118, 21.62], [0.925, 7.122, 21.628], [5.39, 7.016, 17.777], [3.646, 0.122, 21.815], [5.207, 3.672, 18.15], [9.099, 0.287, 17.524], [2.18, 0.119, 23.214], [7.243, 8.788, 18.575], [6.972, 3.528, 19.072], [7.522, 1.678, 19.635], [1.048, 4.17, 14.954], [0.055, 1.708, 19.895], [0.878, 5.374, 23.58], [3.451, 5.33, 16.32], [8.568, 5.372, 23.632], [4.759, 5.369, 22.104], [6.624, 8.24, 16.437], [6.13, 1.872, 23.576], [0.794, 9.038, 17.985], [10.379, 5.363, 19.933], [0.659, 3.622, 19.393], [8.637, 8.331, 16.26], [8.898, 0.119, 21.823], [0.924, 0.118, 21.633], [6.173, 0.119, 21.622], [6.386, 7.014, 19.536], [10.01, 5.373, 22.108], [9.286, 6.95, 14.907], [2.183, 8.867, 20.124], [9.617, 0.15, 14.715], [6.48, 9.562, 14.904], [5.716, 2.894, 12.922], [10.131, 3.658, 13.242], [5.484, 6.16, 13.84], [2.585, 6.848, 18.54], [4.896, 5.616, 19.998], [8.674, 3.074, 12.083], [3.495, 2.781, 12.905], [0.717, 7.316, 19.443], [8.286, 1.449, 15.775], [1.465, 4.18, 12.052], [9.042, 0.423, 11.669], [6.852, 6.745, 15.134], [4.015, 10.44, 14.402], [2.597, 8.661, 14.613], [10.29, 10.165, 12.916], [0.112, 3.437, 17.473]]}, "structure_after_r2SCAN": {"cell_angstrom": [10.5, 10.5, 29.0], "elements": "O O O O Si O Si O O O O O Si O O Si Si Si O Si Si O O O Si O Si O O Si O O O Si O O O O O Si Si O O Si O O O O O Si Si O O O O O O Si Si O Si O O O Si Si O O Si O O Si O O Hf Hf O O O O O O O O O Hf Hf O Hf O Hf Hf Hf Hf O O Hf O Hf O O O O O O O O Hf Hf O Hf Hf Hf O O O Hf O O O O O O Hf O Hf O O O O O O Hf Hf O O O Hf O O O O Hf Hf Sc O O O Lu Sc Sc O O O O Lu Lu O O O O Lu Sc O", "tags": "10110000110111101011100100001110110111110001000101110100000011100101001011211212112221121211122221221211121222221122222121121111121221211112221211111111111111111111", "positions_angstrom": [[1.912, 9.326, 12.522], [8.443, 6.073, 7.906], [9.726, 5.54, 16.085], [0.858, 1.898, 12.662], [9.724, 2.888, 8.387], [2.887, 0.908, 8.092], [4.263, 3.494, 7.059], [10.034, 6.24, 5.896], [0.839, 9.079, 10.204], [1.452, 6.894, 11.719], [4.219, 4.968, 6.393], [9.586, 6.541, 10.407], [3.451, 1.811, 9.338], [5.549, 6.726, 10.06], [7.576, 3.047, 17.002], [7.697, 0.242, 5.917], [2.118, 2.628, 11.99], [8.454, 5.959, 6.273], [5.701, 10.294, 12.26], [2.395, 5.597, 11.928], [6.596, 5.877, 10.95], [3.634, 6.554, 8.254], [2.22, 6.694, 6.09], [9.407, 3.111, 14.944], [1.938, 1.7, 7.005], [7.77, 4.581, 5.682], [6.352, 8.117, 6.176], [4.83, 7.526, 6.032], [7.55, 4.97, 10.009], [5.924, 0.374, 10.787], [6.818, 1.74, 10.991], [3.028, 2.708, 6.303], [8.913, 8.847, 9.087], [8.934, 5.515, 9.334], [8.655, 2.882, 7.2], [9.124, 1.982, 9.572], [3.308, 8.135, 10.403], [7.464, 6.938, 11.823], [2.347, 2.144, 10.464], [8.507, 1.816, 11.066], [7.491, 9.409, 8.56], [9.236, 10.458, 5.473], [0.541, 7.594, 7.991], [1.911, 8.384, 11.223], [6.641, 9.567, 5.444], [3.904, 3.24, 8.652], [10.012, 4.357, 9.022], [6.625, 9.813, 9.843], [6.643, 8.289, 7.759], [3.961, 6.758, 9.806], [10.327, 4.074, 15.92], [4.766, 8.099, 13.586], [7.672, 0.173, 7.551], [9.577, 8.255, 12.663], [0.144, 10.117, 7.758], [0.609, 8.67, 5.589], [5.844, 3.1, 6.888], [0.024, 8.908, 8.839], [0.727, 7.261, 6.39], [7.322, 1.73, 5.365], [9.121, 6.902, 11.953], [3.333, 5.5, 10.618], [5.871, 4.981, 12.073], [1.306, 0.767, 5.833], [0.179, 10.134, 6.128], [5.372, 9.636, 13.728], [0.671, 2.4, 7.806], [9.504, 5.703, 13.011], [3.73, 6.478, 6.657], [7.495, 7.1, 5.63], [4.591, 0.966, 10.098], [7.357, 3.101, 6.271], [6.69, 2.102, 14.414], [5.608, 1.012, 16.668], [7.598, 7.129, 22.981], [3.668, 0.538, 16.261], [2.633, 3.986, 18.783], [8.745, 1.879, 23.409], [5.249, 4.247, 14.486], [9.072, 3.63, 21.596], [7.718, 5.431, 19.085], [5.118, 8.658, 19.762], [3.495, 5.375, 23.406], [1.098, 3.626, 21.403], [1.058, 8.878, 23.362], [1.305, 10.428, 19.285], [8.412, 10.413, 19.13], [8.747, 8.877, 23.409], [5.735, 2.892, 16.108], [6.346, 3.631, 21.396], [3.096, 4.174, 14.766], [10.508, 9.52, 16.11], [3.949, 5.273, 18.117], [7.598, 3.629, 22.982], [3.501, 8.882, 23.405], [6.305, 8.88, 23.35], [4.937, 8.881, 21.876], [0.674, 7.956, 14.994], [10.189, 8.879, 21.887], [3.5, 1.879, 23.405], [3.618, 2.546, 15.814], [3.817, 3.629, 21.588], [10.027, 9.188, 19.781], [3.235, 5.745, 13.303], [4.192, 8.986, 16.441], [3.821, 7.13, 21.596], [1.837, 10.325, 15.536], [4.937, 1.881, 21.875], [7.6, 0.128, 22.982], [1.056, 1.88, 23.364], [10.188, 1.88, 21.888], [2.35, 3.628, 22.986], [3.717, 8.644, 18.428], [3.019, 0.252, 18.204], [9.07, 7.132, 21.591], [6.3, 5.38, 23.353], [2.35, 7.129, 22.986], [6.347, 7.128, 21.394], [1.099, 7.132, 21.402], [5.533, 7.032, 17.58], [3.82, 0.132, 21.589], [5.328, 3.705, 17.968], [9.228, 0.286, 17.375], [2.355, 0.129, 22.987], [7.396, 8.806, 18.406], [7.094, 3.565, 18.902], [7.682, 1.724, 19.439], [1.09, 4.179, 14.827], [0.2, 1.713, 19.693], [1.053, 5.383, 23.354], [3.56, 5.423, 16.131], [8.743, 5.382, 23.405], [4.934, 5.379, 21.878], [6.736, 8.272, 16.296], [6.304, 1.882, 23.349], [0.971, 9.024, 17.779], [10.531, 5.365, 19.711], [0.807, 3.629, 19.197], [8.746, 8.356, 16.104], [9.073, 0.129, 21.596], [1.099, 0.128, 21.406], [6.348, 0.128, 21.396], [6.552, 7.031, 19.33], [10.184, 5.382, 21.881], [9.384, 6.947, 14.806], [2.33, 8.894, 19.932], [9.71, 0.166, 14.579], [6.606, 9.616, 14.774], [5.751, 2.932, 12.788], [10.149, 3.684, 13.137], [5.52, 6.173, 13.805], [2.743, 6.879, 18.362], [5.064, 5.628, 19.782], [8.665, 3.098, 12.009], [3.507, 2.829, 12.814], [0.863, 7.32, 19.229], [8.299, 1.385, 15.618], [1.491, 4.221, 11.962], [9.026, 0.433, 11.63], [6.95, 6.769, 14.999], [4.103, 10.479, 14.263], [2.696, 8.642, 14.52], [10.378, 10.214, 12.802], [0.21, 3.38, 17.305]]}, "run_times": ["melt and quench of 2 cells with the learned potential PET-MAD, 64 runs (164 atoms): 2,068 to 5,318 s each on 4 vCPUs (AMD EPYC, Intel Xeon).", "r²SCAN relaxation, 128 runs (164 atoms): 130 to 958 s each on 16 vCPUs (AMD EPYC, Intel Xeon).", "HSE06 single point, 4 runs (164 atoms): 495 to 709 s each on 16 vCPUs (AMD EPYC)."]}